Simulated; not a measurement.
{"formula": "Bi2WO6", "space_group": "Pca2_1", "property": "relaxed structure and ground state", "method": {"name": "r²SCANh", "program": "dft", "in_general": "The crystal is relaxed with density functional theory in a plane-wave PAW code, using r²SCANh, a hybrid of r²SCAN with a tenth of exact exchange, with spin. DFT starts from a learned potential's guess (PET-MAD or PET-OMat) where that lies near the starting structure, and from the starting structure too where the guess goes far. A few collinear magnetic orders are tried wherever a moment survives, and the relaxation keeps the starting symmetry unless such an order lowers it. All this is at 0 K, for perfectly ordered crystals, without zero-point energy, spin–orbit coupling, a Hubbard U or long-range dispersion forces. Here r²SCAN relaxes each crystal first and searches its magnetic orders. r²SCANh then relaxes it again on a coarser k-mesh, and its energy is corrected to the usual mesh by the change that r²SCAN shows between the two. That leaves an error of about 2 meV per atom in an insulator, and up to 20 in a metal. Where both functionals give a crystal no moments and a gap of over 0.15 eV, and r²SCAN shows that the coarser mesh displaces its structure, that is corrected in the same way.", "caveats": ["Spin–orbit coupling, which is left out, may narrow this gap. In our tests on 266 insulators with bismuth, pooled over methods from PBE and r²SCAN to hybrids and G₀W₀, it took 0.45 eV off the gap in the median, and up to 1.7."]}, "structure": {"cell": {"a": 5.469, "b": 16.544, "c": 5.495}, "sites": [["Bi", "4a", 0.0235, 0.0766, 0], ["Bi", "4a", 0.0249, 0.5767, 0.493], ["W", "4a", -0.0037, 0.7503, 0.0339], ["O", "4a", 0.0712, 0.1425, 0.6128], ["O", "4a", 0.0757, 0.6432, 0.1029], ["O", "4a", 0.2191, 0.7695, 0.8043], ["O", "4a", 0.2325, 0.269, 0.8505], ["O", "4a", 0.2333, 1.0011, 0.2894], ["O", "4a", 0.2329, 0.5012, 0.7812]], "relaxed_in": "r²SCANh", "starting_structure": "a measured one from the Crystallography Open Database", "before_relaxation": {"space_group": "Pca2_1", "cell": {"a": 5.434, "b": 16.432, "c": 5.456}, "sites": [["Bi", "4a", 0.0141, 0.0747, 0], ["Bi", "4a", 0.0261, 0.5803, 0.488], ["W", "4a", 0.0016, 0.7512, 0.015], ["O", "4a", 0.045, 0.1388, 0.595], ["O", "4a", 0.071, 0.6435, 0.078], ["O", "4a", 0.205, 0.7651, 0.771], ["O", "4a", 0.212, 0.265, 0.848], ["O", "4a", 0.238, 0.999, 0.282], ["O", "4a", 0.241, 0.5032, 0.773]]}}, "values": {"volume_Å3_per_atom": 13.81, "density_g_per_cm3": 9.32, "formation_energy_eV_per_atom": -1.804, "band_gap_eV": 3.32, "least_direct_gap_eV": 3.32, "magnetic_order": "none"}, "measured": ["Measured at 296 K: a = 5.434 Å, b = 16.432 Å and c = 5.456 Å (Okudera et al., Acta Crystallographica B, 2018; COD 2108252). The relaxed volume is 2.0% larger. In the measured cell, the relaxed fractional coordinates put every atom within 0.16 Å of its measured place."], "notes_on_the_results": {"notes": ["Relaxed Bi₂WO₆: space group Pca2_1, 36 atoms in the primitive cell, 13.81 Å³ per atom, 9.32 g/cm³", "Neighbours: Bi1 has 6 O at 2.16 to 2.59 Å. Bi2 has 7 O (6 at 2.16 to 2.59 and 1 at 3.02 Å) [3 more O at 3.52 to 3.60 Å]. W has 6 O (4 at 1.78 to 1.86 and 2 at 2.17 to 2.18 Å) [WO₆ octahedron, uneven bonds, angles 80 to 101°]. O1 and O2 have 1 W at 1.86 Å and 2 Bi at 2.40 to 2.55 Å. O3 has 2 W at 1.78 and 2.18 Å (161° apart). O4 has 2 W at 1.79 and 2.17 Å (153° apart) and 1 Bi at 3.02 Å. O5 and O6 have 4 Bi at 2.16 to 2.59 Å. The shortest Bi–Bi distance is 3.69 Å, Bi–W 3.82 Å and W–W 3.85 Å.", "DFT ends in this structure both from the starting structure and from a learned potential's guess. Those two relaxations were in r²SCAN, from whose result r²SCANh went on.", "Formation energy: −1.804 eV per atom, from rhombohedral Bi (space group R-3m), bcc W (space group Im-3m) and O₂ molecules.", "Magnetism: no moments.", "r²SCAN had relaxed the crystal to 13.87 Å³ per atom.", "Band gap (r²SCANh): 3.32 eV, direct, at a point near k = (0.06, 0, 0). Spin–orbit coupling, which is left out, may narrow this gap. In our tests on 266 insulators with bismuth, pooled over methods from PBE and r²SCAN to hybrids and G₀W₀, it took 0.45 eV off the gap in the median, and up to 1.7. On this structure r²SCAN's gap is 2.63 eV, and direct. Here k is in the reciprocal axes of the conventional cell."]}, "run_times": {"this_calculation": ["The learned potential PET-MAD, first guess at the structure, which DFT may not use (36 atoms): 10 s on 4 vCPUs (AMD EPYC).", "r²SCAN single point, 4 runs (36 atoms): from 33 s (12 k-points) to 1.9 min (100 k-points) on 4 vCPUs, summing to 4.5 min.", "r²SCAN single point (36 atoms, 100 k-points): 31 s on 16 vCPUs (Intel Xeon).", "r²SCAN relaxation, 2 runs (36 atoms): 18 s (18 k-points, 8 steps) and 20 s (12 k-points, 7 steps) on 16 vCPUs (AMD EPYC).", "r²SCANh relaxation (36 atoms, 12 k-points, 7 steps): 2.8 min on 16 vCPUs (Intel Xeon).", "r²SCAN single point with band energies (36 atoms, 18 k-points, bands at 47 k-points): 4 s on one H100 GPU.", "r²SCAN single point with band energies (36 atoms, 18 k-points, bands at 4 k-points): 14 s on 16 vCPUs (Intel Xeon).", "r²SCANh single point with band energies (36 atoms, 18 k-points, bands at 1 k-point): 67 s on 16 vCPUs (AMD EPYC).", "Together these used 1.7 vCPU-hours and 4 s of an H100."]}}